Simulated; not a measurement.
{"conductor": "Mo (bcc)", "grain_boundary": "asymmetric 12.7° tilt boundary about [110], (-6 6 7)/(-7 7 5)", "series": ["Asymmetric tilt boundaries about [110] in Mo (bcc)", "The asymmetric 12.7° tilt boundary about [110], (-6 6 7)/(-7 7 5) in cubic conductors"], "method_of_the_energies": "Plane-wave PAW DFT in our DFT code, at 0 K, without vibrations or spin–orbit coupling. The periodic cell has 339 atoms, and two boundaries about 24 Å apart, which an inversion makes alike. r²SCAN relaxed its atoms (to 0.015 eV/Å, on a coarser mesh, and without the program's test for saddles) and its third vector. The energies are single points on a mesh of 18 k-points in the whole zone, in a single layer along the normal, with a Gaussian smearing of 0.15 eV extrapolated to none, and with the search for lower electronic states on. Those in PBEsol and RPBE are on r²SCAN's structures, scaled evenly to each method's own bulk volume. The plane waves fade out smoothly around 450 eV in r²SCAN, 450 eV in PBEsol and 450 eV in RPBE. The boundary's energy is the excess over the perfect crystal, strained as each grain is, on the same k-points in the plane, so that much of their error cancels.", "method_of_the_resistance": "Landauer transmission at zero bias between two semi-infinite perfect crystals, from plane-wave PAW DFT in our DFT code, in r²SCAN, PBEsol and LAK (the meta-GGA of Lebeda, Aschebrock and Kümmel), all on one structure. The junction's potential comes from a slab of 380 atoms, with about 15 Å or more of each crystal, k-points that span 38 Å or more, a Gaussian smearing of 0.1 eV and no search for lower electronic states. Each crystal's potential comes from a bulk run of its own. The plane waves fade out smoothly around 450 eV in r²SCAN, 300 eV in PBEsol and 570 eV in LAK. The conductance per area, G, is averaged over the electrons' energies at 300 K, with the atoms at rest, and is summed over 46 inequivalent k-points in r²SCAN, on a fixed mesh of 22×4. With G₁ and G₂ the perfect crystals' ballistic conductances, the specific resistance is 1/G − (1/G₁ + 1/G₂)/2, a formula that takes the arriving electrons' directions to be randomised. 1 fΩ m² is 10⁻¹⁵ Ω m². The junction is one boundary of the periodic cell, cut midway to the next on each side, and not relaxed again. The program's second, refined self-consistent run was left out.", "structure_found_by": "Learned potentials only proposed the structures. 2 independent searches, and one more from their best, made 2,532 trials on the learned NEP89 and PET-MAD-XS, many with annealing, that varied the grains' slide and the boundary's number of atoms. The learned PET-MAD ranked the best. r²SCAN relaxed 5 candidates, and this is the lowest that ended soundly, as the relaxation's mesh ranked them. No larger repeat was tried, and the search kept the boundary to a layer about 10 Å thick.", "tests": "These tests began from our usual meshes, which have a single layer of k-points along the normal. We tested one randomly drawn high-angle boundary in each of nine conductors, in r²SCAN. Grains about 1.7 times as thick changed the energy by at most 3%. Outside MoSi2, they changed the resistance by 4% in Cu and by under 2% in the rest. In six, 18 Å of each crystal in place of 11, and a finer sum over k-points, each changed the resistance by under 1%. MoSi2's changed by 7% with a longer slab and by 2% with a finer sum. Searches twice as long, from other seeds, changed the energy by at most 1.9% for eight boundaries in elemental metals and eight in compounds, but two of their resistances by 5 and 9%. For one boundary each in CoAl, RhAl, IrAl, NiSi and NiSi2, 22 Å of each crystal in place of 15 changed the resistance by at most 0.4%, though a crystal's potential had strayed by up to 0.5 eV. On 15 ordered grain boundaries in 11 conductors, 25 Å of each crystal in the slab changed the resistance by at most 0.5%. As a second code, SIESTA with TBtrans repeated 21 of our smaller general boundaries and faults in PBEsol, on the same structures and by the same formula. Of those, 9 had guests, and all were drawn at random. Our DFT code's whole resistance differed from SIESTA's by a median 0.9%, and by at most 19%.", "lab_check": "This method missed its lab check. As a share of what measured polycrystals show for each boundary crossed, which is itself uncertain by up to twofold, the median resistance of three to five clean general boundaries was about 110% in Al, 30% in Cu and 30% in Ni. Against less certain measurements it was about 110% in Ag, 50% in Au and 90% in Mo. In Zn the search gave too few boundaries to compare. Earlier studies by this method missed too, as real boundaries in bulk metals resisted more than the calculated ones. These energies haven't been compared with measurements.", "geometry": {"chosen": "As one of a series of tilts about [110], with unlike planes on the two sides.", "lower grain": {"plane": "(-6 6 7)", "along_x": "[-1 -1 0]"}, "upper grain": {"plane": "(-7 7 5)", "along_x": "[-1 -1 0]"}, "disorientation_deg": 12.7, "that_smallest_equivalent_rotation's_axis_from_the_boundary's_normal_deg": 90, "largest_strain_of_either_grain_in_the_plane_percent": 0.41, "r²SCAN_lattice_constants_A": [3.151, 3.151, 3.151]}, "energy_J_m2": {"r²SCAN": 1.39, "PBEsol": 1.36, "RPBE": 1.25}, "resistance": {"r²SCAN": {"specific_resistance_fOhm_m2": 0.511, "conductance_per_fOhm_m2": 0.7475, "perfect_crystal's_ballistic_conductance_per_fOhm_m2": {"lower grain": 1.2, "upper grain": 1.21}, "percent_of_channels_reflected": {"lower grain": 37.9, "upper grain": 38.5}, "percent_that_must_reflect_for_want_of_a_channel_at_the_same_wavevector_of_this_cell": {"lower grain": 3.0, "upper grain": 4.0}, "change_in_the_resistance_on_every_other_k_point_percent": -2.1}, "PBEsol": {"specific_resistance_fOhm_m2": 0.487, "conductance_per_fOhm_m2": 0.7792, "perfect_crystal's_ballistic_conductance_per_fOhm_m2": 1.26, "percent_of_channels_reflected": 37.9, "percent_that_must_reflect_for_want_of_a_channel_at_the_same_wavevector_of_this_cell": 4.0, "change_in_the_resistance_on_every_other_k_point_percent": -1.8}, "LAK": {"specific_resistance_fOhm_m2": 0.538, "conductance_per_fOhm_m2": 0.7138, "perfect_crystal's_ballistic_conductance_per_fOhm_m2": {"lower grain": 1.15, "upper grain": 1.16}, "percent_of_channels_reflected": {"lower grain": 38.1, "upper grain": 38.7}, "percent_that_must_reflect_for_want_of_a_channel_at_the_same_wavevector_of_this_cell": {"lower grain": 3.0, "upper grain": 4.0}, "change_in_the_resistance_on_every_other_k_point_percent": -1.9}}, "its_range_across_methods_as_percent_of_their_mean": 9.9, "resistivity_that_one_such_boundary_across_a_line_every_10_nm_would_add_uOhm_cm": {"r²SCAN": 5.11, "PBEsol": 4.87, "LAK": 5.38}, "resistance_over_that_of_a_wall_that_scatters_every_electron_at_random": {"r²SCAN": 0.62, "PBEsol": 0.61, "LAK": 0.62}, "copper_by_the_same_methods": {"of": "the same boundary", "specific_resistance_fOhm_m2": {"r²SCAN": 0.134, "PBEsol": 0.134, "LAK": 0.136}, "this_one's_over_that": {"r²SCAN": 3.8, "PBEsol": 3.6, "LAK": 4.0}}, "the_boundary": {"about": "In r²SCAN, against the perfect crystal with as many atoms. An atom is disturbed if its dozen or so nearest neighbours lie, as a root mean square, over 0.27 Å from their places on either side.", "repeat's_area_A2": 109.7, "excess_volume_A3_per_A2": 0.15, "disturbed_atoms_per_nm2": 16.4, "thickness_of_their_layer_A": 5.1, "change_in_pairs_within_3.8_A_per_nm2": {"Mo–Mo": -3.6}, "shortest_distances_A": {"Mo–Mo": {"here": 2.39, "in_the_bulk": 2.73}}, "roomiest_hole's_distance_to_its_atoms_A": {"here": 2.09, "in_the_bulk": 1.76}}, "structure": {"repeat_in_the_plane_A": [[4.4559, 0.0, 0.0], [2.2279, 24.6081, 0.0]], "lower_crystal": {"fills_the_heights_below_A": 0.0, "vectors_A": [[4.4559, 0.0, 0.0], [-2.228, 24.6081, 0.0], [0.0, -10.3721, 0.1429]], "atoms_A": [["Mo", 2.228, 5.186, -0.071]]}, "atoms_between_A": [["Mo", 4.456, 19.423, 0.045], ["Mo", 4.456, 9.064, 0.221], ["Mo", 2.228, 23.291, 0.346], ["Mo", 2.228, 12.911, 0.504], ["Mo", 2.228, 2.534, 0.665], ["Mo", 4.456, 16.759, 0.772], ["Mo", 4.456, 6.412, 0.945], ["Mo", 2.228, 20.646, 1.042], ["Mo", 2.228, 10.281, 1.224], ["Mo", 4.456, 24.511, 1.364], ["Mo", 4.456, 14.114, 1.503], ["Mo", 4.455, 3.751, 1.668], ["Mo", 2.228, 17.983, 1.759], ["Mo", 2.228, 7.638, 1.94], ["Mo", 4.455, 21.875, 2.046], ["Mo", 4.455, 11.491, 2.233], ["Mo", 4.456, 1.109, 2.376], ["Mo", 2.227, 15.325, 2.502], ["Mo", 2.228, 4.972, 2.661], ["Mo", 4.456, 19.211, 2.741], ["Mo", 4.455, 8.866, 2.939], ["Mo", 2.228, 23.097, 3.065], ["Mo", 2.228, 12.696, 3.244], ["Mo", 2.227, 2.321, 3.393], ["Mo", 4.455, 16.531, 3.479], ["Mo", 4.455, 6.2, 3.645], ["Mo", 2.227, 20.451, 3.726], ["Mo", 2.227, 10.088, 3.956], ["Mo", 4.455, 24.308, 4.093], ["Mo", 4.455, 13.892, 4.248], ["Mo", 4.455, 3.522, 4.382], ["Mo", 2.227, 17.763, 4.454], ["Mo", 2.227, 7.443, 4.628], ["Mo", 4.455, 21.688, 4.73], ["Mo", 4.455, 11.292, 4.985], ["Mo", 4.455, 0.895, 5.134], ["Mo", 2.227, 15.096, 5.235], ["Mo", 2.227, 4.749, 5.367], ["Mo", 4.455, 18.987, 5.4], ["Mo", 4.454, 8.684, 5.627], ["Mo", 2.226, 22.921, 5.805], ["Mo", 2.227, 12.487, 6.032], ["Mo", 2.227, 2.087, 6.148], ["Mo", 4.455, 16.298, 6.191], ["Mo", 4.455, 5.971, 6.307], ["Mo", 2.227, 20.247, 6.362], ["Mo", 2.226, 9.926, 6.724], ["Mo", 4.454, 24.114, 6.896], ["Mo", 4.455, 13.678, 7.035], ["Mo", 4.455, 3.292, 7.119], ["Mo", 2.226, 17.537, 7.127], ["Mo", 2.227, 7.239, 7.26], ["Mo", 4.454, 21.473, 7.32], ["Mo", 4.455, 11.116, 7.828], ["Mo", 4.455, 0.678, 7.971], ["Mo", 2.227, 14.897, 8.004], ["Mo", 4.454, 18.768, 8.022], ["Mo", 2.227, 4.535, 8.05], ["Mo", 4.454, 8.462, 8.197], ["Mo", 2.226, 22.777, 8.642], ["Mo", 2.228, 12.316, 8.903], ["Mo", 4.455, 16.139, 8.912], ["Mo", 2.226, 20.031, 8.919], ["Mo", 4.454, 5.78, 8.941], ["Mo", 2.227, 1.899, 8.96], ["Mo", 2.226, 9.837, 9.615], ["Mo", 4.454, 21.3, 9.793], ["Mo", 2.226, 17.41, 9.8], ["Mo", 2.226, 7.058, 9.82], ["Mo", 4.455, 3.176, 9.868], ["Mo", 4.455, 23.946, 9.883], ["Mo", 4.455, 13.553, 9.884], ["Mo", 4.454, 18.694, 10.642], ["Mo", 4.453, 8.371, 10.665], ["Mo", 2.227, 4.477, 10.738], ["Mo", 2.228, 14.865, 10.788], ["Mo", 4.456, 11.037, 10.88], ["Mo", 4.455, 0.616, 10.889], ["Mo", 2.225, 20.039, 11.445], ["Mo", 4.455, 5.792, 11.571], ["Mo", 4.454, 16.184, 11.646], ["Mo", 2.227, 1.968, 11.782], ["Mo", 2.227, 12.328, 11.844], ["Mo", 4.456, 21.375, 12.181], ["Mo", 2.227, 22.882, 12.278], ["Mo", 2.226, 7.17, 12.354], ["Mo", 2.226, 17.543, 12.475], ["Mo", 4.455, 3.314, 12.619], ["Mo", 4.454, 13.703, 12.724], ["Mo", 4.456, 24.193, 13.024], ["Mo", 4.457, 8.531, 13.07], ["Mo", 4.454, 18.897, 13.276], ["Mo", 2.228, 10.02, 13.282], ["Mo", 2.227, 4.699, 13.43], ["Mo", 2.227, 15.072, 13.56], ["Mo", 4.455, 0.931, 13.814], ["Mo", 2.227, 20.35, 13.989], ["Mo", 4.456, 11.354, 13.999], ["Mo", 4.454, 6.073, 14.215], ["Mo", 4.455, 16.468, 14.366], ["Mo", 2.227, 2.293, 14.597], ["Mo", 4.456, 21.794, 14.621], ["Mo", 2.227, 12.714, 14.776], ["Mo", 2.228, 7.527, 14.913], ["Mo", 2.226, 17.876, 15.148], ["Mo", 2.228, 23.194, 15.167], ["Mo", 4.455, 3.684, 15.369], ["Mo", 4.456, 8.973, 15.541], ["Mo", 4.455, 14.081, 15.553], ["Mo", 4.455, 24.564, 15.877], ["Mo", 4.455, 19.3, 15.885], ["Mo", 2.226, 5.091, 16.123], ["Mo", 2.228, 10.371, 16.128], ["Mo", 2.227, 15.475, 16.327], ["Mo", 2.228, 20.739, 16.567], ["Mo", 4.455, 1.326, 16.619], ["Mo", 4.455, 11.746, 16.841], ["Mo", 4.456, 6.51, 16.843], ["Mo", 4.454, 16.88, 17.081], ["Mo", 4.456, 22.158, 17.23], ["Mo", 2.227, 2.709, 17.356], ["Mo", 2.228, 7.943, 17.518], ["Mo", 2.227, 13.12, 17.58], ["Mo", 2.227, 18.299, 17.817], ["Mo", 2.227, 23.552, 17.91], ["Mo", 4.455, 4.111, 18.085], ["Mo", 4.456, 9.355, 18.19], ["Mo", 4.455, 14.504, 18.323], ["Mo", 4.456, 19.718, 18.529], ["Mo", 2.227, 0.333, 18.628], ["Mo", 2.228, 5.522, 18.801], ["Mo", 2.228, 10.747, 18.879], ["Mo", 2.227, 15.902, 19.057], ["Mo", 2.228, 21.134, 19.221], ["Mo", 4.456, 1.722, 19.349], ["Mo", 4.456, 6.935, 19.502], ["Mo", 4.456, 12.136, 19.598], ["Mo", 4.456, 17.306, 19.783], ["Mo", 4.456, 22.541, 19.914], ["Mo", 2.228, 3.123, 20.068], ["Mo", 2.228, 8.343, 20.195], ["Mo", 2.228, 13.522, 20.325], ["Mo", 2.228, 18.716, 20.497], ["Mo", 2.228, 23.939, 20.626], ["Mo", 4.456, 4.527, 20.781], ["Mo", 4.457, 9.743, 20.893], ["Mo", 4.456, 14.918, 21.049], ["Mo", 4.456, 20.125, 21.204], ["Mo", 2.229, 0.728, 21.341], ["Mo", 2.228, 5.934, 21.488], ["Mo", 2.228, 11.137, 21.607], ["Mo", 2.228, 16.316, 21.77], ["Mo", 2.229, 21.532, 21.91], ["Mo", 4.456, 2.128, 22.056], ["Mo", 4.457, 7.339, 22.19], ["Mo", 4.456, 12.529, 22.326], ["Mo", 4.456, 17.721, 22.482], ["Mo", 4.456, 22.934, 22.62], ["Mo", 2.229, 3.531, 22.767], ["Mo", 2.229, 8.741, 22.897], ["Mo", 2.229, 13.924, 23.045], ["Mo", 2.229, 19.126, 23.19], ["Mo", 2.229, 24.335, 23.331], ["Mo", 4.457, 4.936, 23.476], ["Mo", 4.457, 10.137, 23.611], ["Mo", 4.457, 15.321, 23.76], ["Mo", 4.457, 20.531, 23.899], ["Mo", 2.229, 1.128, 24.043], ["Mo", 2.23, 6.339, 24.182], ["Mo", 2.229, 11.531, 24.326]], "upper_crystal": {"fills_the_heights_above_A": 24.397, "vectors_A": [[4.4559, 0.0, 0.0], [-2.228, 24.6081, 0.0], [0.0, 5.2019, 0.1423]], "atoms_A": [["Mo", 2.229, 11.531, 24.326]]}}, "run_times": ["r²SCAN relaxation of the bulk, in our DFT code (1 atoms): 6 s on 16 vCPUs (AMD EPYC).", "r²SCAN relaxation of the two strained crystals, in our DFT code (1 atoms): 13 s on one H200.", "search for the boundary's low forms, on the learned potentials NEP89, PET-MAD-XS and PET-MAD, 3 runs: 3,532 to 3,563 s each on 32 vCPUs (AMD EPYC, Intel Xeon).", "r²SCAN relaxation of a form of the boundary, in our DFT code, 5 runs (339 to 345 atoms): 25 to 37 s each on one H200.", "r²SCAN single points of the grains' perfect crystals, in our DFT code, 2 runs (1 atoms): 10 to 12 s each on one H200.", "r²SCAN single point of the bicrystal, in our DFT code (339 atoms): 126 s on one H200.", "PBEsol relaxation of the bulk, in our DFT code (1 atoms): 7 s on 16 vCPUs (AMD EPYC).", "PBEsol single point of the bicrystal, in our DFT code (339 atoms): 70 s on one H200.", "PBEsol single points of the grains' perfect crystals, in our DFT code (1 atoms): 18 s on one H200.", "RPBE relaxation of the bulk, in our DFT code (1 atoms): 9 s on 16 vCPUs (AMD EPYC).", "RPBE single point of the bicrystal, in our DFT code (339 atoms): 78 s on one H200.", "RPBE single points of the grains' perfect crystals, in our DFT code (1 atoms): 12 s on one H200.", "r²SCAN transmission in our DFT code (380 atoms): 453 s on one H200.", "PBEsol transmission in our DFT code (380 atoms): 349 s on one H200.", "LAK transmission in our DFT code (380 atoms): 555 s on one H200."]}